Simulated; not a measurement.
{"film": "amorphous InGaZnO₄", "defect": "one F in place of an O", "series": "F atoms in place of O in amorphous InGaZnO₄, from site to site", "method": "Plane-wave PAW DFT in our DFT code, at the one k-point (¼, ¼, ¼) and at the film's own fixed lattice. r²SCAN found the structures, with the middle of a smooth cutoff at 330 eV in the searches and then at 540 eV. HSE06, DD-PBE0 and HISS are single points at those structures, at 510 eV. DD-PBE0 has 1/ε∞ = 0.276 of exact exchange, by the film's calculated ε∞, and HISS is a double range-separated hybrid. An even number of electrons was relaxed without spin, and then tested for a lower magnetic state in r²SCAN, but not in the hybrids. \"HSE06, relaxed\" is no single point, but has each structure converged again in HSE06. At each charge DFT relaxed starting structures about the site. Where a first round of those gave a form of the wanted sort, with an even number of electrons, a learned potential proposed more. The lowest form of that sort was taken, which needn't be the lowest in the cell. Where hops were searched, it then settled, step by step, into any lower minimum that it reaches with its charge kept, either over less than 0.2 eV or, if that minimum is no hop away, by a way no higher than its lowest hop. The film wasn't annealed about it. At +1 it's the ion F⁻ at the chosen O's site, or within 2.5 Å of it. At −1, r²SCAN searched for a form that traps two further electrons on metals, of which one lies within 4.2 Å of that site or of the ion. Where there is none, or the level (+1/−1) lies over the conduction edge, it's a shallow donor as far as this search shows, and any such trap is at most metastable. Its starts had the ion at or beside its site, so that form and level are for an ion that has had no time to diffuse away. Parting into a neutral vacancy and a distant ion is often lower, and is estimated apart, where both were calculated. That adds the vacancy's formation energy to that of the added ion that is its cell's lowest in r²SCAN, with no interaction or barrier. Charge 0 wasn't searched, since all three traps of one electron that we tested gave it to the band in a larger cell. A formation energy has the Fermi level at the same method's conduction edge, counts F from ½F₂ and O from ½O₂ at rest, and has Kumagai and Oba's correction for a charge's images. A level (q/q′) is the Fermi level at which those charges' lowest forms tie. Unless they say otherwise, levels are counted from the same method's conduction edge in the perfect cell, with its atoms at rest, so a positive one is in the band. The valence edge is that cell's highest filled level, and a level under it means that the holes would rather be in the band. Two charges' forms may lie at different places, and what is calculated from both then includes the energy of that move. The edges are from a 2×2×2 mesh through Γ. Electrons that spread over more than a quarter of the atoms are the band's, and give no value. Atoms' charges and spins, lengths and harmonic wavenumbers are r²SCAN's, the last with all but the defect's own atoms held. A free energy adds the ideal gases, those atoms' modes and an O₂'s spin states, less the chosen O's three modes for each O of the film that those atoms include or replace, and no other change in the film's vibrations or edges. To see whether the glass itself had relaxed, each of r²SCAN's forms was undone and relaxed, which can miss a gain. A form one hop away wasn't, and may include one. It's the end of a hop that was recorded, and others may end lower. In, Ga and Zn count as bonded to O, F or N within 2.65, 2.35 and 2.5 Å, and to Cl within 0.35 more. Two anions are bonded within 2.1 Å, or 2.3 with Cl. A metal's count of O leaves out an added O₂. Its bond to O is broken or made if it passes that length by 0.15 Å on both sides. Coordinates are in Å from the middle of the defect's anions, or from the O that has most of a lone hole, as are a form's distances to the chosen site and to other forms. The film's change leaves out any atom that is added or taken out, with its bonds.", "film's_making": "The film is modelled by 8 cubic, periodic and stoichiometric cells of 168 atoms, with no surface and no hydrogen of their own. A learned potential cooled each from a melt, at 10 K/ps from 1,900 to 700 K, at no pressure. r²SCAN relaxed the cells to zero pressure, though a cube keeps a shear stress of about 1 GPa, and aged them: it put a vacancy (neutral, and +2) or a proton at each O, or a hydride beside each metal atom, relaxed, undid that and relaxed again, and kept any form that was over 0.04 eV lower with no O–O or metal–metal bond. A wider search can still find lower ones. A sputtered or ALD film isn't made so, and its structure may differ.", "known_errors": "At 30 sites of ten such defects in three compositions, r²SCAN's search was repeated with up to twice the starts and other random shakes. Of their 55 forms, 51 kept their energy within 0.05 eV. The other four differed by 0.3 to 0.5 eV (20 to 35% of r²SCAN's mean gap), two each way, so a search can miss a lower form. The two that fell were among the five traps beside F or Cl, so the level (+1/−1) may well be too high, there by 0.15 eV. In cells four times as large, relaxed again in r²SCAN at the lower cutoff and with no new search, 55 formation energies moved by 0.13 eV, and 39 levels by 0.12 (root mean squares; both about 9% of that gap). Those of charged added O, of two holes and of two trapped electrons moved by up to 0.5. At the same structures, 16 r²SCAN levels differed in VASP by 0.04 eV, and 47 formation energies by 0.08 (root mean squares; 3 and 6% of that gap). From each method's conduction edge, 27 two-electron levels of added O, and of N, F or Cl in an O's place, lay on average 0.60 eV higher in r²SCAN than in the RPA with G₀W₀'s edge, and 0.42 higher in HSE06 (20 and 14% of G₀W₀'s gap). DD-PBE0's and HISS's differed from the RPA's by 2 and 4% of it (root mean squares).", "lab_check": "No energy or level of this defect in an amorphous film was compared with a measurement, so those and their trends with composition are unchecked. In crystals, the enthalpies of making ZnF₂ and GaF₃ from their metals' oxides and F₂, with O₂ given off, were compared with measured ones, at 298 K and with r²SCAN's harmonic modes. HSE06's were 2.5% off (0.05 eV for each F; a root mean square), within our bar of 0.2 eV, r²SCAN's and DD-PBE0's 3%, and HISS's 6%. In crystalline In₂O₃ and ZnO, r²SCAN's search found no form that traps further electrons. That agrees with measured films of In₂O₃ and (Mg,Zn)O, in which F is a shallow donor, though most of their F gives no carrier. HSE06's gap of amorphous InGaZnO₄ is 21% under measured ones, and DD-PBE0's and HISS's are 8 to 9% over.", "cell": {"atoms": "In24 Ga24 Zn24 O96", "side_Å": 12.75, "film's_density_g/cm³": 5.84}, "site": "cell 6, site 166 (InGaZn2), an O that was chosen at random, apart from its cell's others", "that_O_in_the_perfect_film": {"its_metals_(and_how_many_O_each_has)": "Ga at 1.89 Å (5 O), Zn at 2.07 Å (4 O), In at 2.13 Å (6 O), Zn at 2.15 Å (5 O)", "Bader_charge_e": -1.31, "electron's_potential_energy_over_the_mean_at_O_eV": 0.09, "atoms_within_3.5_Å_of_it_xyz": "O 0.00 0.00 0.00; Ga 0.67 1.26 1.24; Zn -1.39 0.20 -1.52; In 1.83 -0.99 -0.46; Zn -1.83 -0.42 1.04; O 2.45 0.95 0.39; O -0.93 0.96 2.32; O -1.70 -2.33 0.31; O -0.81 2.03 -2.01; O -2.99 0.23 -0.43; O 1.71 -0.43 -2.66; O -1.05 -1.29 -2.76; Zn -0.87 -2.85 -1.31; O 0.26 3.09 1.10; Zn 1.00 1.43 -2.80; O 1.13 -2.98 -1.19; O 2.35 -2.16 1.30"}, "cell's_gap_eV": {"r²SCAN": 1.39, "HSE06": 2.47, "DD-PBE0": 3.43, "HISS": 3.43, "HSE06, relaxed": 2.52}, "calculated_static_permittivity_in_the_correction": 13.1, "charges": [{"charge": "+1", "starting_structures": "23", "it_is": "a fluoride ion", "its_anions": [{"atom": "F", "its_metals_(and_how_many_O_each_has)": "Ga at 2.11 Å (4 O), Zn at 2.19 Å (3 O), In at 2.22 Å (5 O), Zn at 2.36 Å (4 O)", "Bader_charge_e": -0.81}], "from_the_chosen_site_Å": 0.18, "film's_change": {"furthest_move": "Zn by 0.28 Å"}, "atoms_within_3.5_Å_xyz": "F 0.00 0.00 0.00; Ga 0.72 1.32 1.48; Zn -1.54 0.18 -1.55; In 1.93 -1.05 -0.31; Zn -1.96 -0.43 1.23; O 2.32 0.89 0.54; O -0.87 0.83 2.36; O -1.50 -2.26 0.53; O -0.81 1.97 -1.85; O -2.98 0.22 -0.31; O -0.97 -1.33 -2.59; O 1.77 -0.45 -2.48; Zn 1.04 1.41 -2.62; Zn -0.82 -2.84 -1.14; O 0.22 3.08 1.19; O 1.20 -2.97 -1.01", "its_own_atoms'_wavenumbers_cm⁻¹": [351, 271, 212], "formation_energy_eV": {"r²SCAN": -1.15, "HSE06": -0.98, "DD-PBE0": -0.6, "HISS": -0.67, "HSE06, relaxed": -0.97}, "of_which_the_images'_correction_in_r²SCAN_eV": 0.1, "to_add_for_a_free_energy_eV": {"against": "1 bar of F₂ and 0.2 bar of O₂", "100 °C": -0.07, "250 °C": -0.09}}, {"charge": "−1", "starting_structures": "42, of which 27 shared their charge with a band, or had no bond to hold it", "it_is": "a fluoride ion, with two electrons trapped near it", "its_anions": [{"atom": "F", "its_metals_(and_how_many_O_each_has)": "Zn at 2.13 Å (3 O), Zn at 2.16 Å (4 O), In at 2.17 Å (5 O)", "Bader_charge_e": -0.81}], "trapped_electrons": {"of_the_highest_filled_level": "In with 4 O has 19% (and gains 0.62 e), Zn with 3 O has 18% (and gains 0.44 e)", "closest_of_those_metals": "In–Zn at 2.50 Å, against 5.48 in the perfect film"}, "from_the_chosen_site_Å": 0.4, "film's_change": {"furthest_move": "Zn by 4.73 Å", "move_over_0.5_Å": "2 Zn, 2 O and 1 In", "bonds_broken": "1 In–O and 9 Zn–O", "bonds_made": "4 In–O and 6 Zn–O"}, "atoms_within_3.5_Å_xyz": "F 0.00 0.00 0.00; Zn -1.31 0.50 -1.60; Zn -1.72 -0.20 1.30; In 2.02 -0.74 -0.27; Ga 0.81 1.73 1.64; O 2.16 1.30 0.40; O -1.65 -2.05 0.50; O -0.83 1.21 2.39; Zn -0.70 -2.52 -1.10; O -2.79 0.49 -0.29; O -0.80 -1.07 -2.59; O -0.47 2.20 -2.04; O 1.92 -0.23 -2.46; O 1.32 -2.76 -0.97; O 2.54 -1.85 1.44; Zn 1.28 1.64 -2.77", "its_own_atoms'_wavenumbers_cm⁻¹": [388, 237, 211], "trapped_electrons'_Kohn–Sham_level_from_the_conduction_edge_eV": {"r²SCAN": -0.05, "HSE06": -0.55, "DD-PBE0": -1.37, "HISS": -0.99, "HSE06, relaxed": -0.74}, "formation_energy_eV": {"r²SCAN": 0.42, "HSE06": 0.21, "DD-PBE0": -0.19, "HISS": -0.18, "HSE06, relaxed": 0.15}, "of_which_the_images'_correction_in_r²SCAN_eV": 0.05, "to_add_for_a_free_energy_eV": {"against": "1 bar of F₂ and 0.2 bar of O₂", "100 °C": -0.07}}], "between_the_charges'_forms_in_r²SCAN_Å": {"+1 and −1": 0.3}, "levels_from_the_conduction_edge_eV": {"(+1/−1)": {"r²SCAN": 0.79, "HSE06": 0.6, "DD-PBE0": 0.2, "HISS": 0.25, "HSE06, relaxed": 0.56}}, "stablest_of_these_charges_at_the_conduction_edge,_before_any_hop": {"r²SCAN": "+1", "HSE06": "+1", "DD-PBE0": "+1", "HISS": "+1", "HSE06, relaxed": "+1"}, "those_methods_agree_on_it": true, "formation_energy_of_this_site's_bare_vacancy,_before_any_settling_elsewhere,_by_charge_eV": {"+2": {"r²SCAN": 2.74, "HSE06": 2.92, "DD-PBE0": 3.77, "HISS": 3.93}, "0": {"r²SCAN": 3.59, "HSE06": 3.35, "DD-PBE0": 3.38, "HISS": 3.54, "HSE06, relaxed": 3.33}}, "energy_of_filling_it_from_½F₂,_with_electrons_at_the_conduction_edge_eV": {"from charge 0 to +1": {"r²SCAN": -4.74, "HSE06": -4.33, "DD-PBE0": -3.97, "HISS": -4.2, "HSE06, relaxed": -4.29}, "from charge +2 to +1": {"r²SCAN": -3.89, "HSE06": -3.9, "DD-PBE0": -4.36, "HISS": -4.6}}, "if_it_parts_into_that_vacancy_and_a_distant_ion": {"added_ions_compared_in_this_cell": 4, "formation_energy_of_the_lowest_at_−1_eV": {"r²SCAN": -3.01, "HSE06": -2.96, "DD-PBE0": -3.42, "HISS": -3.65, "HSE06, relaxed": -3.0}, "its_sum_with_the_neutral_vacancy's_eV": {"r²SCAN": 0.58, "HSE06": 0.38, "DD-PBE0": -0.05, "HISS": -0.11, "HSE06, relaxed": 0.33}, "that_sum_over_the_searched_form_at_−1_eV": {"r²SCAN": 0.16, "HSE06": 0.17, "DD-PBE0": 0.14, "HISS": 0.06, "HSE06, relaxed": 0.18}, "level_(+1/−1)_with_that_sum,_from_the_conduction_edge_eV": {"r²SCAN": 0.87, "HSE06": 0.68, "DD-PBE0": 0.27, "HISS": 0.28, "HSE06, relaxed": 0.65}}, "notes": ["At charge −1, in r²SCAN, the highest filled level lies over the conduction edge or within 0.3 eV of it, so in a larger cell the band may take its electrons.", "At charge −1, the film doesn't go back once the defect is undone, but in r²SCAN stays 0.52 eV over where it began.", "In r²SCAN, HSE06, DD-PBE0, HISS and relaxed HSE06 it's a shallow donor here, unless the ion can leave its site behind, and this form at −1 is at most metastable."], "note_on_the_runs": "A run of rough relaxations has up to four, with the time of all and the steps of the longest.", "run_times": ["rough r²SCAN relaxations of a search, in our DFT code, 29 runs (168 atoms): 53 to 3,527 s each on 4 vCPUs (AMD EPYC, Intel Xeon).", "relaxations with a learned potential, and not DFT (168 atoms): 8 s on one shared H100.", "r²SCAN relaxation and single point, in our DFT code, 3 runs (168 atoms): 336 to 783 s each on 8 vCPUs (Intel Xeon).", "single points in HSE06, DD-PBE0, HISS, with the search for lower states, in our DFT code, 2 runs (168 atoms): 52 to 65 s each on one H100.", "HSE06 relaxation and single point, in our DFT code, 2 runs (168 atoms): 23 to 25 s each on one H100.", "r²SCAN force constants by finite differences, in our DFT code, 3 runs (168 atoms): 204 to 410 s each on 8 vCPUs (AMD EPYC, Intel Xeon).", "the molecule F₂ in each method, with its modes, in our DFT code (2 atoms): 120 s on 8 vCPUs (AMD EPYC).", "the molecule O₂ in each method, in our DFT code (2 atoms): 231 s on 8 vCPUs (AMD EPYC).", "r²SCAN relaxation and single point, in our DFT code (168 atoms): 17 s on one H100.", "single points in HSE06, DD-PBE0, HISS, with the search for lower states, in our DFT code (168 atoms): 39 s on one H200.", "HSE06 relaxation and single point, in our DFT code (168 atoms): 20 s on one H200.", "single points in r²SCAN, HSE06, DD-PBE0, HISS, with the search for lower states, in our DFT code (168 atoms): 146 s on one H100.", "single points in HSE06, with the search for lower states, in our DFT code (168 atoms): 40 s on one H100."]}